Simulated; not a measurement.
{"formula": "Tl2SiS3", "space_group": "C2/m", "property": "electric field gradients and quadrupole couplings", "method": {"name": "r²SCAN+rVV10", "program": "dft", "known_error": "In our tests on 74 crystals, 83 quadrupole couplings of various elements lay typically 10% from the measured ones, and within 25% four times in five, though small ones can be far off."}, "notes": ["The gradients are for atoms at rest. Vzz is the tensor's principal value of largest size. A coupling is the size of eQVzz/h, for the isotope's tabulated quadrupole moment Q (Stone, IAEA, INDC(NDS)-0833, 2021). A site's number counts its element's sites in the structure's order.", "Spin–orbit coupling is left out, which can move the gradients at and beside Tl. In our tests it moved some heavy elements' by next to nothing, and Bi's in Bi₂Se₃ by over half.", "We haven't compared a gradient at Tl1 and Tl2 with measurement, so the known error doesn't cover it.", "The remaining notes are on the crystal's structure and ground state.", "The gap in r²SCAN+rVV10 is typically 20 to 30% too narrow, by our tests.", "With spin–orbit coupling a gap in r²SCAN+rVV10 is usually too narrow, so it needn't be nearer the real one than the gap without."], "caution": "Some of these results are doubtful; see the notes after them.", "values": {"sites": {"Tl1": {"Vzz_1e21_V_per_m2": -8.61, "asymmetry": 0.29}, "Tl2": {"Vzz_1e21_V_per_m2": -6.63, "asymmetry": 0.75}, "Si": {"Vzz_1e21_V_per_m2": -2.45, "asymmetry": 0.98}, "S1": {"Vzz_1e21_V_per_m2": -10.8, "asymmetry": 0.72, "Vzz_axis": "at 90° to its shortest bond (to Si)", "isotope": "33S", "quadrupole_coupling_size_MHz": 18.1, "highest_NQR_line_MHz": 9.78}, "S2": {"Vzz_1e21_V_per_m2": 8.88, "asymmetry": 0.25, "Vzz_axis": "towards a neighbouring Si", "isotope": "33S", "quadrupole_coupling_size_MHz": 14.9, "highest_NQR_line_MHz": 7.53}, "S3": {"Vzz_1e21_V_per_m2": 8.87, "asymmetry": 0.17, "Vzz_axis": "along c (towards a neighbouring Si)", "isotope": "33S", "quadrupole_coupling_size_MHz": 14.9, "highest_NQR_line_MHz": 7.48}}}, "structure": {"cell": {"a": 12.248, "b": 6.602, "c": 9.065, "beta": 121.58}, "sites": [["Tl", "4i", 0.1075, 0, 0.3925], ["Tl", "4i", 0.2999, 0, 0.1755], ["Si", "4i", 0.3891, 0, 0.8236], ["S", "4g", 0, 0.2553, 0], ["S", "4i", 0.201, 0, 0.7711], ["S", "4i", 0.4031, 0, 0.6039]], "relaxed_in": "r²SCAN+rVV10", "starting_structure": "a calculated one from the Open Quantum Materials Database"}, "ground_state": {"method": "r²SCAN+rVV10", "program": "dft", "energy_above_hull_meV_per_atom": 5, "magnetic_order": "none"}, "notes_on_the_results": {"notes": ["By Löwdin's projections, S1's p orbital along the axis of Vzz holds 1.74 electrons, and the two across it 1.41 each on average; S2's p orbital along the axis of Vzz holds 1.35 electrons, and the two across it 1.64 each on average; S3's p orbital along the axis of Vzz holds 1.36 electrons, and the two across it 1.63 each on average. These counts move charge from anions to cations, so they compare only between sites with like neighbours, and to about 0.03 electron. In our tests such counts followed large changes of a gradient, but not always those of about 10%.", "Where the asymmetry is near 1, Vzz's sign and axis say little.", "The remaining notes are on the crystal's structure and ground state.", "The crystal lies 5 meV per atom above another structure of this formula, one from the Materials Project in space group P-1."]}, "run_times": {"this_property": ["r²SCAN+rVV10 single point with electric field gradients (12 atoms, 120 k-points): 14 s on 16 vCPUs (Intel Xeon).", "r²SCAN+rVV10 single point (12 atoms, 120 k-points): 23 s on 16 vCPUs (Intel Xeon).", "Together these used 9.9 vCPU-minutes."]}}